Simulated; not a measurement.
{"material": "Zr₆FeAl₂ on GaN(000-1)", "family": "contacts to nitride semiconductors", "design": {"semiconductor": "GaN", "face": "(000-1)", "contact": "Zr6FeAl2"}, "name": "Zr₆FeAl₂ on GaN(000-1)", "semiconductor": "GaN", "semiconductor_face": "(000-1)", "contact": "Zr6FeAl2", "contact_structure": "relaxed from COD 8104156", "contact_space_group": "P-62m", "spin": "none, so any magnetic order is left out", "terminating_element": null, "segregated_element": null, "method": "Periodic cells of alternating semiconductor and contact, each with two interfaces and its own orientation of the contact, which takes the strain. The learned potential PET-MAD chose each cell's endings and arrangement. Our DFT code then relaxed all but the semiconductor's middle in r²SCAN (PAW, 480 eV). A barrier joins r²SCAN's Fermi level to the bulk's HSE06 band edges through the electrostatic potential in that middle, with spin–orbit coupling in the valence edge. It is the named face's, and the interface energy is the mean of that face's and the opposite one's. The interface energy is against the bulk semiconductor and the strained contact, whose strain energy is the learned potential's, at the chemical potentials given, which are in the middle of any range that is left free, and against the pure element for any added atoms. That with no reservoir has each cell at the potentials that favour it least, of those that the two crystals allow. A relaxation has settled once its forces are under 0.12 eV/Å and the next step promises under 0.03 eV, or once they are under 0.35 eV/Å and two steps have gained under 0.03 eV.", "check_against_measurements": {"summary": "This method failed its comparison with measurements on such contacts. Against published electron barriers of 13 contacts on GaN and AlN, it was 1.16 eV off (root mean square), though studies of n-type and p-type layers differ by more than that among themselves. Within one study, the difference between two contacts was 1.00 eV off, which is worse than the 0.42 eV of predicting none. AlGaN₂, BN, most compounds and interface energies are unchecked. That comparison came before the search was made to favour stoichiometric faces, and a rerun of most of its cases was still worse than predicting none. The calculated gaps of GaN and AlN are 3.15 and 5.61 eV, against a measured 3.43 (Liu et al., MRS Proceedings) and 6.02 (Physical Review B 82, 075208, 2010). So these values are this method's, and aren't known to be a real contact's.", "properties": {}}, "notes": ["on this polar face the barrier is rough, as the potential's slope in the semiconductor's middle is followed in a straight line to the face", "every interface is clean and at 0 K; the search lets the outer 3 to 4 Å of each crystal mix, which for a reactive metal can take up most or all of the contact, as that may be only 11 Å thick", "the search is short and can miss the lowest arrangement, and the barriers have no image lowering or band bending", "the k-mesh is shifted to leave out the zone's centre, so states at a band's very edge aren't sampled; a negative barrier means that the Fermi level lies in the band, and its size is rough", "VASP supplied the band edges' small steps from the k-mesh to the true extrema, and the spin–orbit shift", "in choosing the cells, any more or less N than a stoichiometric face has was priced at whichever end of the semiconductor's range of chemical potentials favours it least", "the search could add or remove outer atoms, so the element that meets the contact needn't be the one that usually ends this face"], "caution": "Some of these results are doubtful; see the notes after them.", "electron_barrier_eV": 0.54, "hole_barrier_eV": 2.61, "hse06_band_gap_eV": 3.15, "interface_energy_J_per_m2": -1.17, "interface_energy_with_no_reservoir_J_per_m2": -0.21, "values_are": "means over the cells", "cells_without_a_result": 0, "barrier_standard_error_eV": 0.19, "barrier_standard_error_is": "from the 0.27 eV by which such a contact's cells usually scatter", "chemical_potentials_against_the_elements_eV": {"Ga": -0.65, "N": -0.65, "Zr": -0.14, "Fe": -0.82, "Al": -0.41}, "cells": [{"contact_face": "(10-11)", "contact_strains_percent": [6.1, -4.5], "area_angstrom2": 61.6, "formula": "Al10Fe4Ga63N73Zr29", "electron_barrier_eV": 0.55, "hole_barrier_eV": 2.6, "interface_energy_J_per_m2": -1.29, "rough_electron_barrier_at_the_opposite_face_eV": 0.32, "k_mesh": [4, 4, 1], "largest_force_eV_per_angstrom": 0.111, "relaxation_settled": true, "thickest_mixed_layer_angstrom": 3.1, "contact_atoms": 43, "contact_atoms_over_3.6_angstrom_from_the_semiconductors": 17, "structure_from_the_learned_potential": {"lattice_angstrom": [[6.377, 5.523, 0.0], [-7.971, 2.761, 0.0], [2.195, -2.611, 38.863]], "species": ["Zr", "Al", "N", "Fe", "Zr", "Al", "Zr", "Zr", "Zr", "N", "Zr", "N", "Zr", "N", "N", "N", "Al", "N", "N", "Zr", "Ga", "Ga", "N", "Ga", "Ga", "Ga", "N", "N", "N", "N", "N", "Ga", "N", "Ga", "Ga", "N", "Ga", "Ga", "Ga", "Ga", "N", "N", "N", "Ga", "N", "N", "N", "Ga", "Ga", "Ga", "Ga", "Ga", "Ga", "Ga", "Ga", "N", "N", "N", "N", "N", "N", "N", "Ga", "Ga", "Ga", "Ga", "Ga", "Ga", "Ga", "N", "N", "N", "N", "N", "N", "N", "Ga", "Ga", "Ga", "Ga", "Ga", "Ga", "Ga", "N", "N", "N", "N", "N", "N", "N", "Ga", "Ga", "Ga", "Ga", "Ga", "Ga", "Ga", "N", "N", "N", "N", "N", "N", "N", "Ga", "Ga", "Ga", "Ga", "Ga", "Ga", "Ga", "N", "N", "N", "N", "N", "N", "N", "Ga", "Ga", "Ga", "Ga", "Ga", "Ga", "Ga", "N", "N", "N", "N", "N", "N", "N", "Ga", "Ga", "Ga", "Ga", "Ga", "Ga", "Ga", "N", "N", "N", "N", "N", "N", "N", "Zr", "Zr", "Zr", "Zr", "Al", "N", "Al", "N", "Fe", "Zr", "Al", "Zr", "Zr", "Zr", "Zr", "Zr", "Al", "Fe", "Zr", "Al", "Zr", "Zr", "Zr", "Zr", "Zr", "Al", "Fe", "Zr", "Al", "Zr", "Zr", "Zr", "Zr"], "cartesian_positions_angstrom": [[-3.229, 2.331, -16.39], [-0.286, 0.817, -16.086], [1.93, 3.978, -15.912], [-3.252, 4.714, -15.777], [-0.348, 3.61, -15.705], [1.325, 5.799, -15.655], [-1.777, 6.427, -14.411], [-6.452, 3.727, -13.763], [3.015, 3.751, -13.837], [0.084, 5.145, -14.209], [-1.654, 0.963, -13.529], [-1.504, 2.857, -12.575], [-3.208, 3.812, -13.4], [-1.572, 8.216, -12.786], [1.491, 2.795, -12.68], [-3.191, 5.756, -12.759], [-0.01, 3.924, -12.747], [-4.909, 2.934, -12.568], [3.101, 5.525, -12.606], [1.269, 6.422, -12.874], [-1.568, 8.244, -10.772], [-3.167, 5.599, -10.773], [0.014, 3.621, -9.983], [1.612, 2.733, -10.667], [3.208, 5.489, -10.623], [-4.789, 2.844, -10.58], [1.605, 6.47, -10.11], [-3.173, 3.741, -10.084], [-1.57, 0.882, -10.083], [-1.589, 6.444, -10.056], [-6.413, 3.677, -10.043], [-1.6, 2.737, -10.591], [3.192, 3.657, -10.061], [-0.035, 5.456, -10.676], [-6.397, 3.68, -8.07], [-1.603, 2.749, -7.474], [-3.181, 3.703, -8.082], [-1.584, 0.905, -8.087], [3.193, 3.665, -8.08], [-1.596, 6.446, -8.09], [0.001, 5.524, -7.475], [-4.781, 2.766, -7.492], [3.186, 5.516, -7.49], [1.591, 6.445, -8.087], [1.606, 2.751, -7.448], [-3.182, 5.528, -7.46], [-0.004, -0.008, -7.456], [0.01, 3.666, -8.038], [-4.78, 2.76, -5.508], [-3.185, 5.523, -5.494], [-1.598, 2.756, -5.5], [0.002, 5.524, -5.499], [0.001, -0.003, -5.492], [1.6, 2.758, -5.487], [3.188, 5.522, -5.508], [-6.374, 3.676, -4.878], [3.192, 3.684, -4.877], [-3.19, 3.68, -4.882], [-1.592, 6.44, -4.877], [-1.596, 0.916, -4.881], [-0.002, 3.679, -4.884], [1.597, 6.443, -4.886], [-6.377, 3.682, -2.917], [3.188, 3.682, -2.917], [-3.188, 3.682, -2.917], [-1.594, 6.443, -2.917], [-1.594, 0.92, -2.917], [0.0, 3.682, -2.917], [1.594, 6.443, -2.917], [-4.783, 2.761, -2.277], [-3.188, 5.522, -2.277], [-1.594, 2.761, -2.277], [0.0, 5.522, -2.277], [0.0, 0.0, -2.277], [1.594, 2.761, -2.277], [3.188, 5.522, -2.277], [-4.783, 2.761, -0.32], [-3.188, 5.522, -0.32], [-1.594, 2.761, -0.32], [0.0, 5.522, -0.32], [0.0, 0.0, -0.32], [1.594, 2.761, -0.32], [3.188, 5.522, -0.32], [-6.377, 3.682, 0.32], [3.188, 3.682, 0.32], [-3.188, 3.682, 0.32], [-1.594, 6.443, 0.32], [-1.594, 0.92, 0.32], [0.0, 3.682, 0.32], [1.594, 6.443, 0.32], [-6.377, 3.682, 2.277], [3.188, 3.682, 2.277], [-3.188, 3.682, 2.277], [-1.594, 6.443, 2.277], [-1.594, 0.92, 2.277], [0.0, 3.682, 2.277], [1.594, 6.443, 2.277], [-4.783, 2.761, 2.917], [-3.188, 5.522, 2.917], [-1.594, 2.761, 2.917], [0.0, 5.522, 2.917], [0.0, 0.0, 2.917], [1.594, 2.761, 2.917], [3.188, 5.522, 2.917], [-4.773, 2.765, 4.855], [-3.191, 5.523, 4.853], [-1.59, 2.765, 4.855], [-0.004, 5.518, 4.859], [-0.004, 0.008, 4.858], [1.595, 2.768, 4.858], [3.191, 5.527, 4.86], [-6.37, 3.684, 5.498], [3.192, 3.684, 5.522], [-3.177, 3.687, 5.527], [-1.602, 6.446, 5.504], [-1.598, 0.932, 5.526], [-0.001, 3.675, 5.532], [1.588, 6.445, 5.503], [-6.353, 3.686, 7.417], [-1.61, 6.45, 7.425], [1.574, 6.447, 7.426], [3.191, 3.687, 7.455], [-3.144, 3.682, 7.46], [-1.612, 0.961, 7.464], [-0.016, 3.651, 7.474], [0.005, 0.015, 8.052], [-0.03, 5.517, 8.067], [-4.755, 2.771, 8.079], [3.164, 5.534, 8.086], [1.612, 2.747, 8.108], [-3.184, 5.53, 8.145], [-1.596, 2.765, 8.224], [-0.011, 0.082, 9.938], [-0.057, 5.437, 9.964], [-4.67, 2.815, 9.984], [3.088, 5.611, 9.993], [1.625, 2.677, 10.029], [-3.169, 5.472, 10.061], [-1.57, 2.75, 10.276], [1.459, 6.469, 10.663], [0.098, 3.668, 10.738], [-6.321, 3.613, 10.735], [-1.619, 0.838, 10.736], [-1.586, 6.531, 10.808], [3.181, 3.745, 10.778], [-3.196, 3.724, 10.896], [0.107, 7.423, 12.106], [4.652, 4.654, 12.171], [1.461, 4.164, 12.561], [-3.772, 4.106, 13.155], [2.844, 6.537, 13.594], [0.837, 5.938, 13.581], [-1.136, 2.543, 13.886], [-2.994, 5.992, 13.999], [3.148, 3.622, 14.273], [-1.044, 5.342, 14.446], [-5.597, 2.164, 14.929], [5.381, 5.293, 15.052], [1.353, 2.054, 15.22], [1.857, 5.092, 15.813], [-2.962, 2.312, 16.139], [-3.569, 5.387, 16.352], [-0.616, 3.837, 16.853], [4.147, 5.006, 17.25], [-0.672, 6.702, 17.247], [-5.288, 3.413, 17.726], [-0.491, 1.153, 18.038], [1.887, 3.326, 18.469], [2.484, 6.358, 18.765], [-2.629, 3.578, 19.05], [-3.05, 6.702, 19.51], [-0.221, 5.105, 19.614], [-1.8, 0.801, 20.3], [-6.469, 2.393, 20.24], [-4.794, 4.677, 20.716], [0.037, 2.431, 20.928], [2.136, 4.735, 21.301], [-3.453, 2.232, 21.957], [-1.918, 4.825, 22.104]]}, "structure_relaxed_in_r2scan": {"lattice_angstrom": [[6.377, 5.523, 0.0], [-7.971, 2.761, 0.0], [2.202, -2.778, 38.829]], "species": ["Zr", "Al", "N", "Fe", "Zr", "Al", "Zr", "Zr", "Zr", "N", "Zr", "N", "Zr", "N", "N", "N", "Al", "N", "N", "Zr", "Ga", "Ga", "N", "Ga", "Ga", "Ga", "N", "N", "N", "N", "N", "Ga", "N", "Ga", "Ga", "N", "Ga", "Ga", "Ga", "Ga", "N", "N", "N", "Ga", "N", "N", "N", "Ga", "Ga", "Ga", "Ga", "Ga", "Ga", "Ga", "Ga", "N", "N", "N", "N", "N", "N", "N", "Ga", "Ga", "Ga", "Ga", "Ga", "Ga", "Ga", "N", "N", "N", "N", "N", "N", "N", "Ga", "Ga", "Ga", "Ga", "Ga", "Ga", "Ga", "N", "N", "N", "N", "N", "N", "N", "Ga", "Ga", "Ga", "Ga", "Ga", "Ga", "Ga", "N", "N", "N", "N", "N", "N", "N", "Ga", "Ga", "Ga", "Ga", "Ga", "Ga", "Ga", "N", "N", "N", "N", "N", "N", "N", "Ga", "Ga", "Ga", "Ga", "Ga", "Ga", "Ga", "N", "N", "N", "N", "N", "N", "N", "Ga", "Ga", "Ga", "Ga", "Ga", "Ga", "Ga", "N", "N", "N", "N", "N", "N", "N", "Zr", "Zr", "Zr", "Zr", "Al", "N", "Al", "N", "Fe", "Zr", "Al", "Zr", "Zr", "Zr", "Zr", "Zr", "Al", "Fe", "Zr", "Al", "Zr", "Zr", "Zr", "Zr", "Zr", "Al", "Fe", "Zr", "Al", "Zr", "Zr", "Zr", "Zr"], "cartesian_positions_angstrom": [[-3.196, 2.421, -16.383], [-0.315, 0.859, -16.146], [1.876, 4.03, -15.884], [-3.344, 4.829, -15.757], [-0.373, 3.653, -15.754], [1.266, 5.858, -15.61], [-1.744, 6.46, -14.5], [-6.456, 3.73, -13.815], [3.037, 3.781, -13.883], [0.047, 5.149, -14.163], [-1.632, 0.978, -13.517], [-1.516, 2.876, -12.538], [-3.187, 3.852, -13.427], [-1.559, 8.233, -12.774], [1.511, 2.803, -12.686], [-3.197, 5.771, -12.762], [-0.002, 3.884, -12.783], [-4.888, 2.94, -12.592], [3.1, 5.545, -12.594], [1.271, 6.449, -12.91], [-1.569, 8.246, -10.802], [-3.169, 5.609, -10.804], [0.014, 3.616, -9.978], [1.614, 2.735, -10.706], [3.199, 5.495, -10.656], [-4.788, 2.844, -10.624], [1.602, 6.478, -10.081], [-3.18, 3.747, -10.066], [-1.572, 0.881, -10.066], [-1.586, 6.449, -10.057], [-6.409, 3.68, -10.046], [-1.605, 2.74, -10.599], [3.188, 3.663, -10.054], [-0.032, 5.45, -10.693], [-6.396, 3.684, -8.095], [-1.608, 2.753, -7.461], [-3.188, 3.709, -8.099], [-1.585, 0.905, -8.103], [3.191, 3.669, -8.1], [-1.594, 6.446, -8.11], [0.003, 5.525, -7.461], [-4.784, 2.77, -7.474], [3.184, 5.519, -7.475], [1.592, 6.451, -8.107], [1.605, 2.754, -7.439], [-3.182, 5.534, -7.45], [-0.001, -0.005, -7.45], [0.009, 3.668, -8.053], [-4.783, 2.764, -5.514], [-3.187, 5.526, -5.502], [-1.6, 2.758, -5.506], [0.001, 5.526, -5.506], [-0.001, -0.002, -5.502], [1.6, 2.757, -5.494], [3.188, 5.522, -5.514], [-6.377, 3.678, -4.868], [3.19, 3.686, -4.868], [-3.191, 3.683, -4.872], [-1.593, 6.442, -4.868], [-1.597, 0.919, -4.871], [-0.001, 3.681, -4.875], [1.597, 6.446, -4.876], [-6.377, 3.682, -2.917], [3.188, 3.682, -2.917], [-3.188, 3.682, -2.917], [-1.594, 6.443, -2.917], [-1.594, 0.92, -2.917], [0.0, 3.682, -2.917], [1.594, 6.443, -2.917], [-4.783, 2.761, -2.277], [-3.188, 5.522, -2.277], [-1.594, 2.761, -2.277], [0.0, 5.522, -2.277], [0.0, 0.0, -2.277], [1.594, 2.761, -2.277], [3.188, 5.522, -2.277], [-4.783, 2.761, -0.32], [-3.188, 5.522, -0.32], [-1.594, 2.761, -0.32], [0.0, 5.522, -0.32], [0.0, 0.0, -0.32], [1.594, 2.761, -0.32], [3.188, 5.522, -0.32], [-6.377, 3.682, 0.32], [3.188, 3.682, 0.32], [-3.188, 3.682, 0.32], [-1.594, 6.443, 0.32], [-1.594, 0.92, 0.32], [0.0, 3.682, 0.32], [1.594, 6.443, 0.32], [-6.377, 3.682, 2.277], [3.188, 3.682, 2.277], [-3.188, 3.682, 2.277], [-1.594, 6.443, 2.277], [-1.594, 0.92, 2.277], [0.0, 3.682, 2.277], [1.594, 6.443, 2.277], [-4.783, 2.761, 2.917], [-3.188, 5.522, 2.917], [-1.594, 2.761, 2.917], [0.0, 5.522, 2.917], [0.0, 0.0, 2.917], [1.594, 2.761, 2.917], [3.188, 5.522, 2.917], [-4.771, 2.762, 4.869], [-3.19, 5.522, 4.866], [-1.588, 2.764, 4.868], [-0.003, 5.515, 4.873], [-0.003, 0.006, 4.872], [1.597, 2.766, 4.872], [3.191, 5.526, 4.874], [-6.367, 3.682, 5.488], [3.194, 3.685, 5.508], [-3.175, 3.686, 5.513], [-1.6, 6.445, 5.491], [-1.596, 0.931, 5.514], [0.002, 3.673, 5.522], [1.589, 6.443, 5.495], [-6.347, 3.685, 7.429], [-1.608, 6.442, 7.435], [1.578, 6.439, 7.444], [3.194, 3.687, 7.464], [-3.143, 3.684, 7.473], [-1.609, 0.959, 7.477], [-0.012, 3.655, 7.492], [0.01, 0.011, 8.023], [-0.027, 5.517, 8.055], [-4.75, 2.765, 8.062], [3.173, 5.532, 8.076], [1.616, 2.747, 8.089], [-3.186, 5.53, 8.125], [-1.593, 2.766, 8.206], [0.005, 0.059, 9.932], [-0.064, 5.464, 9.993], [-4.67, 2.779, 9.993], [3.106, 5.587, 10.018], [1.637, 2.686, 10.037], [-3.185, 5.512, 10.082], [-1.555, 2.753, 10.297], [1.47, 6.45, 10.647], [0.111, 3.672, 10.724], [-6.321, 3.611, 10.684], [-1.602, 0.84, 10.705], [-1.59, 6.525, 10.756], [3.184, 3.746, 10.75], [-3.194, 3.727, 10.856], [0.127, 7.53, 12.194], [4.778, 4.745, 12.271], [1.519, 4.262, 12.511], [-3.705, 4.055, 13.126], [2.874, 6.595, 13.608], [0.851, 6.006, 13.591], [-1.13, 2.56, 13.829], [-3.006, 5.998, 14.018], [3.145, 3.59, 14.222], [-1.032, 5.358, 14.403], [-5.537, 2.155, 14.95], [5.388, 5.325, 15.085], [1.397, 2.054, 15.112], [1.886, 5.069, 15.801], [-2.949, 2.304, 16.166], [-3.548, 5.378, 16.315], [-0.596, 3.826, 16.789], [4.153, 5.028, 17.271], [-0.683, 6.667, 17.252], [-5.282, 3.409, 17.673], [-0.477, 1.173, 18.013], [1.892, 3.327, 18.427], [2.477, 6.344, 18.759], [-2.587, 3.57, 19.003], [-3.026, 6.663, 19.488], [-0.193, 5.07, 19.654], [-1.785, 0.754, 20.278], [-6.511, 2.374, 20.192], [-4.808, 4.626, 20.631], [0.055, 2.403, 20.94], [2.219, 4.662, 21.286], [-3.472, 2.163, 21.86], [-1.962, 4.749, 22.051]]}}, {"contact_face": "(0001)", "contact_strains_percent": [6.1, 6.1], "area_angstrom2": 61.6, "formula": "Al11Fe4Ga57N65Zr27", "electron_barrier_eV": 0.53, "hole_barrier_eV": 2.62, "interface_energy_J_per_m2": -1.04, "rough_electron_barrier_at_the_opposite_face_eV": 0.51, "k_mesh": [4, 4, 1], "largest_force_eV_per_angstrom": 0.087, "relaxation_settled": true, "thickest_mixed_layer_angstrom": 1.4, "contact_atoms": 42, "contact_atoms_over_3.6_angstrom_from_the_semiconductors": 16, "structure_from_the_learned_potential": {"lattice_angstrom": [[6.377, 5.523, 0.0], [-7.971, 2.761, 0.0], [3.431, 1.225, 36.008]], "species": ["Al", "Al", "Al", "Zr", "Zr", "Zr", "Zr", "Fe", "Zr", "N", "Zr", "N", "N", "N", "Al", "N", "Al", "Zr", "Zr", "Zr", "N", "N", "Ga", "Ga", "Ga", "N", "N", "N", "Ga", "N", "Ga", "N", "N", "N", "Ga", "Ga", "Ga", "Ga", "Ga", "Ga", "Ga", "Ga", "Ga", "Ga", "N", "N", "N", "N", "N", "N", "N", "Ga", "Ga", "Ga", "Ga", "Ga", "Ga", "Ga", "N", "N", "N", "N", "N", "N", "N", "Ga", "Ga", "Ga", "Ga", "Ga", "Ga", "Ga", "N", "N", "N", "N", "N", "N", "N", "Ga", "Ga", "Ga", "Ga", "Ga", "Ga", "Ga", "N", "N", "N", "N", "N", "N", "N", "Ga", "Ga", "Ga", "Ga", "Ga", "Ga", "Ga", "N", "N", "N", "N", "N", "N", "N", "Ga", "Ga", "Ga", "Ga", "Ga", "Ga", "Ga", "N", "N", "N", "N", "N", "N", "N", "Ga", "Ga", "Ga", "Ga", "Ga", "Ga", "Ga", "N", "N", "N", "N", "N", "N", "N", "Zr", "Zr", "Zr", "Al", "Al", "N", "N", "Fe", "Zr", "Zr", "Zr", "Zr", "Zr", "Zr", "Al", "Al", "Fe", "Zr", "Zr", "Zr", "Zr", "Zr", "Zr", "Al", "Al", "Fe", "Zr", "Zr", "Zr"], "cartesian_positions_angstrom": [[4.885, 4.929, -16.532], [-5.125, 5.119, -14.187], [-0.005, 5.954, -13.697], [0.275, 0.628, -13.864], [3.069, 5.434, -13.911], [-2.081, 3.343, -13.669], [-4.791, 2.478, -12.534], [-1.652, 1.123, -12.278], [-2.866, 6.267, -11.957], [1.33, 5.68, -12.16], [0.915, 3.444, -12.17], [-6.192, 4.248, -12.111], [-3.348, 4.223, -11.88], [3.301, 3.606, -10.259], [-4.871, 4.631, -10.784], [-1.561, 6.591, -10.218], [0.042, 5.808, -10.719], [2.987, 5.635, -10.656], [-1.994, 3.172, -10.549], [-7.608, 3.18, -10.693], [-1.565, 1.115, -10.122], [-0.035, 3.988, -10.17], [-4.85, 2.39, -9.84], [0.045, 3.716, -8.199], [-1.58, 0.943, -8.091], [3.217, 5.479, -7.546], [-7.966, 2.757, -7.548], [-1.57, 2.785, -7.553], [-1.616, 6.429, -8.196], [1.61, 2.774, -7.53], [3.214, 3.633, -8.218], [-3.187, 5.521, -7.511], [-4.789, 2.74, -7.259], [-0.05, 5.509, -7.458], [-6.306, 3.665, -8.076], [1.568, 6.41, -7.93], [-3.273, 3.658, -8.074], [-4.78, 2.762, -5.366], [-3.186, 5.528, -5.523], [-1.586, 2.772, -5.526], [-0.025, 5.514, -5.49], [0.006, -0.0, -5.521], [1.597, 2.77, -5.528], [3.2, 5.502, -5.504], [-6.398, 3.697, -4.875], [3.191, 3.671, -4.897], [-3.163, 3.695, -4.873], [-1.603, 6.453, -4.893], [-1.594, 0.924, -4.919], [0.002, 3.675, -4.896], [1.596, 6.409, -4.877], [-6.377, 3.682, -2.917], [3.188, 3.682, -2.917], [-3.188, 3.682, -2.917], [-1.594, 6.443, -2.917], [-1.594, 0.92, -2.917], [0.0, 3.682, -2.917], [1.594, 6.443, -2.917], [-4.783, 2.761, -2.277], [-3.188, 5.522, -2.277], [-1.594, 2.761, -2.277], [0.0, 5.522, -2.277], [0.0, 0.0, -2.277], [1.594, 2.761, -2.277], [3.188, 5.522, -2.277], [-4.783, 2.761, -0.32], [-3.188, 5.522, -0.32], [-1.594, 2.761, -0.32], [0.0, 5.522, -0.32], [0.0, 0.0, -0.32], [1.594, 2.761, -0.32], [3.188, 5.522, -0.32], [-6.377, 3.682, 0.32], [3.188, 3.682, 0.32], [-3.188, 3.682, 0.32], [-1.594, 6.443, 0.32], [-1.594, 0.92, 0.32], [0.0, 3.682, 0.32], [1.594, 6.443, 0.32], [-6.377, 3.682, 2.277], [3.188, 3.682, 2.277], [-3.188, 3.682, 2.277], [-1.594, 6.443, 2.277], [-1.594, 0.92, 2.277], [0.0, 3.682, 2.277], [1.594, 6.443, 2.277], [-4.783, 2.761, 2.917], [-3.188, 5.522, 2.917], [-1.594, 2.761, 2.917], [0.0, 5.522, 2.917], [0.0, 0.0, 2.917], [1.594, 2.761, 2.917], [3.188, 5.522, 2.917], [-4.779, 2.758, 4.861], [-3.191, 5.52, 4.859], [-1.6, 2.765, 4.861], [0.008, 5.525, 4.859], [-0.002, 0.009, 4.859], [1.595, 2.764, 4.857], [3.193, 5.531, 4.86], [-6.372, 3.682, 5.507], [3.187, 3.689, 5.505], [-3.193, 3.681, 5.53], [-1.594, 6.446, 5.493], [-1.595, 0.929, 5.529], [-0.004, 3.68, 5.508], [1.6, 6.443, 5.529], [-1.594, 6.448, 7.413], [3.189, 3.708, 7.433], [-6.358, 3.672, 7.437], [-0.019, 3.675, 7.437], [-1.596, 0.944, 7.474], [-3.204, 3.675, 7.476], [1.611, 6.437, 7.473], [1.597, 2.763, 8.073], [-7.959, 2.763, 8.077], [-3.194, 5.542, 8.073], [-0.01, 5.516, 8.073], [3.211, 5.52, 8.152], [-1.601, 2.786, 8.153], [-4.798, 2.746, 8.151], [1.594, 2.768, 9.965], [-3.184, 5.56, 9.976], [-1.577, 8.271, 9.981], [-0.029, 5.518, 9.98], [3.281, 5.536, 10.114], [-1.648, 2.848, 10.117], [-4.818, 2.675, 10.113], [-1.605, 6.453, 10.678], [1.6, 6.338, 10.728], [-1.51, 0.985, 10.737], [-3.283, 3.743, 10.72], [0.047, 3.69, 10.791], [-6.401, 3.718, 10.805], [3.16, 3.652, 10.82], [-4.544, 4.745, 12.382], [0.04, 1.58, 12.393], [1.348, 4.722, 12.393], [-1.449, 6.357, 12.56], [-3.118, 1.782, 13.032], [-1.546, 8.039, 13.492], [-2.913, 5.522, 13.484], [1.568, 2.813, 14.118], [4.337, 4.794, 14.089], [-5.818, 2.19, 14.106], [-1.522, 3.966, 14.157], [-4.365, 4.796, 15.637], [0.112, 1.328, 15.617], [1.289, 4.705, 15.726], [-3.059, 1.808, 15.789], [-1.539, 6.424, 16.045], [1.689, 2.606, 17.344], [-1.553, 3.918, 17.31], [4.152, 4.961, 17.303], [-5.614, 2.095, 17.154], [1.268, 4.648, 18.905], [-4.102, 5.097, 18.895], [-0.314, 1.628, 18.77], [-1.451, 6.616, 18.988], [-3.226, 1.924, 18.83], [1.674, 2.662, 20.514], [-1.47, 3.746, 20.517], [4.003, 5.007, 20.482], [-5.311, 1.412, 20.832]]}, "structure_relaxed_in_r2scan": {"lattice_angstrom": [[6.377, 5.523, 0.0], [-7.971, 2.761, 0.0], [3.318, 1.601, 36.203]], "species": ["Al", "Al", "Al", "Zr", "Zr", "Zr", "Zr", "Fe", "Zr", "N", "Zr", "N", "N", "N", "Al", "N", "Al", "Zr", "Zr", "Zr", "N", "N", "Ga", "Ga", "Ga", "N", "N", "N", "Ga", "N", "Ga", "N", "N", "N", "Ga", "Ga", "Ga", "Ga", "Ga", "Ga", "Ga", "Ga", "Ga", "Ga", "N", "N", "N", "N", "N", "N", "N", "Ga", "Ga", "Ga", "Ga", "Ga", "Ga", "Ga", "N", "N", "N", "N", "N", "N", "N", "Ga", "Ga", "Ga", "Ga", "Ga", "Ga", "Ga", "N", "N", "N", "N", "N", "N", "N", "Ga", "Ga", "Ga", "Ga", "Ga", "Ga", "Ga", "N", "N", "N", "N", "N", "N", "N", "Ga", "Ga", "Ga", "Ga", "Ga", "Ga", "Ga", "N", "N", "N", "N", "N", "N", "N", "Ga", "Ga", "Ga", "Ga", "Ga", "Ga", "Ga", "N", "N", "N", "N", "N", "N", "N", "Ga", "Ga", "Ga", "Ga", "Ga", "Ga", "Ga", "N", "N", "N", "N", "N", "N", "N", "Zr", "Zr", "Zr", "Al", "Al", "N", "N", "Fe", "Zr", "Zr", "Zr", "Zr", "Zr", "Zr", "Al", "Al", "Fe", "Zr", "Zr", "Zr", "Zr", "Zr", "Zr", "Al", "Al", "Fe", "Zr", "Zr", "Zr"], "cartesian_positions_angstrom": [[5.094, 4.977, -14.729], [-4.821, 5.229, -14.413], [-0.404, 6.169, -13.941], [0.641, 1.022, -13.692], [2.557, 5.239, -13.815], [-1.895, 3.525, -13.6], [-4.675, 2.38, -12.554], [-1.578, 0.889, -12.387], [-2.854, 6.251, -12.144], [1.48, 5.548, -11.97], [1.186, 3.38, -11.734], [-6.127, 4.112, -11.931], [-3.303, 4.135, -11.964], [3.102, 3.486, -10.25], [-4.693, 4.456, -10.681], [-1.7, 6.464, -10.218], [-0.166, 5.712, -10.985], [3.186, 5.558, -10.634], [-1.949, 3.131, -10.57], [-7.554, 2.977, -10.68], [-1.443, 1.124, -10.113], [-0.059, 3.978, -10.082], [-4.894, 2.12, -9.961], [0.035, 3.73, -8.158], [-1.553, 0.956, -8.087], [3.222, 5.481, -7.543], [-7.964, 2.739, -7.516], [-1.583, 2.792, -7.508], [-1.63, 6.414, -8.223], [1.59, 2.771, -7.488], [3.18, 3.613, -8.206], [-3.202, 5.538, -7.484], [-4.779, 2.777, -7.295], [-0.048, 5.53, -7.439], [-6.317, 3.674, -8.146], [1.571, 6.439, -7.95], [-3.27, 3.692, -8.13], [-4.78, 2.774, -5.412], [-3.19, 5.531, -5.529], [-1.594, 2.775, -5.529], [-0.025, 5.522, -5.497], [0.008, -0.007, -5.537], [1.59, 2.764, -5.527], [3.202, 5.502, -5.524], [-6.397, 3.693, -4.858], [3.186, 3.676, -4.878], [-3.168, 3.7, -4.855], [-1.604, 6.453, -4.868], [-1.594, 0.923, -4.9], [-0.002, 3.68, -4.874], [1.601, 6.42, -4.871], [-6.377, 3.682, -2.917], [3.188, 3.682, -2.917], [-3.188, 3.682, -2.917], [-1.594, 6.443, -2.917], [-1.594, 0.92, -2.917], [0.0, 3.682, -2.917], [1.594, 6.443, -2.917], [-4.783, 2.761, -2.277], [-3.188, 5.522, -2.277], [-1.594, 2.761, -2.277], [0.0, 5.522, -2.277], [0.0, 0.0, -2.277], [1.594, 2.761, -2.277], [3.188, 5.522, -2.277], [-4.783, 2.761, -0.32], [-3.188, 5.522, -0.32], [-1.594, 2.761, -0.32], [0.0, 5.522, -0.32], [0.0, 0.0, -0.32], [1.594, 2.761, -0.32], [3.188, 5.522, -0.32], [-6.377, 3.682, 0.32], [3.188, 3.682, 0.32], [-3.188, 3.682, 0.32], [-1.594, 6.443, 0.32], [-1.594, 0.92, 0.32], [0.0, 3.682, 0.32], [1.594, 6.443, 0.32], [-6.377, 3.682, 2.277], [3.188, 3.682, 2.277], [-3.188, 3.682, 2.277], [-1.594, 6.443, 2.277], [-1.594, 0.92, 2.277], [0.0, 3.682, 2.277], [1.594, 6.443, 2.277], [-4.783, 2.761, 2.917], [-3.188, 5.522, 2.917], [-1.594, 2.761, 2.917], [0.0, 5.522, 2.917], [0.0, 0.0, 2.917], [1.594, 2.761, 2.917], [3.188, 5.522, 2.917], [-4.775, 2.753, 4.871], [-3.188, 5.516, 4.869], [-1.598, 2.76, 4.872], [0.011, 5.521, 4.869], [0.0, 0.004, 4.869], [1.598, 2.76, 4.867], [3.197, 5.528, 4.871], [-6.368, 3.678, 5.498], [3.192, 3.687, 5.498], [-3.19, 3.679, 5.523], [-1.59, 6.442, 5.486], [-1.589, 0.925, 5.526], [0.0, 3.677, 5.497], [1.604, 6.438, 5.524], [-1.586, 6.441, 7.424], [3.196, 3.705, 7.444], [-6.35, 3.665, 7.443], [-0.013, 3.668, 7.443], [-1.585, 0.936, 7.494], [-3.198, 3.672, 7.488], [1.618, 6.43, 7.489], [1.603, 2.757, 8.051], [-7.943, 2.753, 8.07], [-3.187, 5.54, 8.067], [-0.004, 5.507, 8.066], [3.218, 5.516, 8.144], [-1.595, 2.782, 8.134], [-4.79, 2.741, 8.138], [1.601, 2.756, 9.973], [-3.181, 5.55, 9.995], [-1.555, 8.266, 10.002], [-0.012, 5.498, 9.996], [3.291, 5.544, 10.14], [-1.647, 2.829, 10.125], [-4.796, 2.671, 10.129], [-1.586, 6.435, 10.683], [1.597, 6.33, 10.706], [-1.477, 0.975, 10.69], [-3.274, 3.746, 10.695], [0.054, 3.665, 10.781], [-6.372, 3.72, 10.799], [3.159, 3.65, 10.8], [-4.588, 4.731, 12.41], [0.02, 1.607, 12.42], [1.406, 4.698, 12.421], [-1.454, 6.332, 12.569], [-3.241, 1.716, 13.244], [-1.587, 8.036, 13.449], [-2.917, 5.495, 13.495], [1.584, 2.786, 14.116], [4.337, 4.734, 14.154], [-5.932, 2.307, 14.226], [-1.55, 3.941, 14.238], [-4.342, 4.81, 15.646], [0.014, 1.379, 15.674], [1.272, 4.778, 15.69], [-3.124, 1.806, 15.942], [-1.486, 6.417, 16.131], [1.669, 2.612, 17.261], [-1.466, 3.858, 17.336], [4.128, 4.822, 17.384], [-5.704, 2.351, 17.353], [1.351, 4.41, 18.932], [-4.474, 4.79, 19.044], [0.176, 1.384, 19.195], [-1.686, 6.446, 18.975], [-2.982, 1.891, 18.801], [0.952, 3.127, 21.108], [-1.47, 3.914, 20.64], [3.937, 5.127, 20.542], [-5.456, 1.5, 20.283]]}}], "notes_on_the_results": {"notes": ["in cell 1 one or more of the contact's atoms have at least four N neighbours, as in their nitride, which the mixed layer's thickness can miss; the barrier is that of this reacted interface", "in cells 1 and 2 the two interfaces together hold much more N than the semiconductor's formula gives, as the search could add and remove atoms; a real contact with less N to draw on could have another barrier", "in 1 of its 2 cells the two crystals have mixed, so the interface isn't abrupt: the barrier there is that of the mixed layer found, and not of the contact's own crystal and face, and the interface energy includes the heat of that reaction, as far as this thin cell and short search let it go", "the search could add or remove atoms at the chemical potentials given, as if from a reservoir, and the interface energy includes what that gained; had the two crystals been their only source, with pure elements left over, the same cells would give −0.21 J/m², or less if those elements reacted in turn"]}, "run_times": ["structure search with the learned potential PET-MAD, 3 runs (164 to 179 atoms): 757 to 911 s each on 16 vCPUs (AMD EPYC).", "r²SCAN relaxation in our DFT code, 2 runs (164 to 179 atoms): 333 to 547 s each on 16 vCPUs (AMD EPYC).", "r²SCAN single point in our DFT code (179 atoms): 2,607 s on 16 vCPUs (Intel Xeon).", "r²SCAN single point in our DFT code (164 atoms): 199 s on 16 vCPUs (Intel Xeon)."]}